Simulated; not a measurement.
{"formula": "CdCr2Se4", "space_group": "Fd-3m", "property": "the electronic permittivity and Born charges in a chosen functional, on the same structure", "method": {"name": "the electrons' response, starting from the crystal as relaxed in r²SCAN", "program": "our DFT code", "settings": {"functional": "pbesol"}, "run_in": "PBEsol", "as_run": ["Our DFT code calculated the response to a field by perturbation theory in PBEsol, on the structure from r²SCAN, in its magnetic order."], "by_quantity": ["birefringence: PBEsol, on the structure from r²SCAN, of the electrons alone, at long wavelengths; in size", "electronic permittivity: PBEsol, on the structure from r²SCAN", "refractive index: PBEsol, on the structure from r²SCAN, of the electrons alone, at long wavelengths"], "in_general": "Perturbation theory in the chosen functional, with no U, gives the electrons' response to a uniform field, with local fields and exchange and correlation. The structure and magnetic order stay the ground state's, so a difference between functionals is the electrons' alone. Against about 20 crystals' measurements, the mean permittivity in PBEsol was typically 10% high, in r²SCAN 4% high and in HSE06 2% off, more at narrow gaps. Our DFT code, or in a repeat VASP, gives the permittivity and the Born charges, and our own scripts impose the crystal's symmetry and the charges' sum rule, and take square roots for the indices."}, "structure": {"origin_choice": 2, "cell": {"a": 10.81}, "sites": [["Cd", "8a", 0.125, 0.125, 0.125], ["Cr", "16d", 0.5, 0.5, 0.5], ["Se", "32e", 0.2646, 0.2646, 0.2646]], "relaxed_in": "r²SCAN", "starting_structure": "a measured one from the Crystallography Open Database"}, "values": {"electronic_permittivity_in_PBEsol": 13.33, "refractive_index_in_PBEsol": 3.651, "birefringence_in_PBEsol": 0}, "notes_on_the_results": {"notes": ["Our DFT code calculated the response to a field by perturbation theory in PBEsol, on the structure from r²SCAN, in its magnetic order.", "Electronic permittivity ε∞, with the ions held: 13.33. Well below the gap and above the vibrations, the mean gives a refractive index of 3.651.", "Born charges in e, as means over directions: Cd +2.29, Cr +1.91 (principal values +1.13, +1.13 and +3.45), Se −1.53."]}, "run_times": {"this_calculation": ["Our DFT code, PBEsol single point (14 atoms, 4×4×4 k-mesh, spin-polarised): 20 s on 4 vCPUs (Intel Xeon).", "Our DFT code, PBEsol DFPT permittivity and Born charges with their ground state, 2 runs (14 atoms, spin-polarised): 2.7 min (4×4×4 k-mesh, 8×8×8 k-mesh for the field's response in a reduced basis) and 20 min (7×7×7 k-mesh, 12×12×12 k-mesh for the field's response in a reduced basis) on 16 vCPUs (Intel Xeon).", "Together these used 6.1 vCPU-hours."]}}